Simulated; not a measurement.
{"formula": "VGa", "space_group": "P4/mmm", "property": "surface energy and work function", "of": {"face": "(0 0 1)", "terminations": ["Ga, with V at 1.93 Å beneath it as cut", "V, with Ga at 1.93 Å beneath it as cut"]}, "method": {"name": "r²SCAN on a slab", "program": "dft", "known_error": "In our r²SCAN tests on four faces of Fe and Ni, work functions were 0.25 to 1.0 eV too low, and Fe's mean surface energy matched measurement; other magnets' are untested."}, "notes": ["The slab was started in the crystal's magnetic order, and no other was tried at the face.", "The surface stress is rough: in our test on one face of a metal, it went from 0.8 to 1.9 N/m with the mesh and the thickness.", "The moments are sizes, for each element's outermost atoms, however deep those lie. Each is within a sphere whose radius is about 0.4 of its atom's shortest bond, so a change in that bond at the face changes the value by that alone.", "The cut breaks 53.8 V–Ga (2.73 Å) bonds per nm², for the two new faces together.", "The slab's two sides differ, so its energy and stress are their means, and any pair of numbers is in the order of the terminations.", "The slab is bare and stoichiometric. A learned potential (PET-OMat) chose its cut and starting positions, from which r²SCAN relaxed it, with its middle held. A reconstruction may have been missed, and no other thickness was tried.", "The remaining notes are on the crystal's structure and ground state.", "r²SCAN can give a metal moments that are too large, or that the real one lacks, and can choose the wrong order.", "r²SCAN's large moments on V made several metals' volumes over 5% too large in our tests."], "caution": "The crystal's structure or ground state is in some doubt; see the notes after the results.", "values": {"mean_surface_energy_J_per_m2": 2.28, "work_function_eV": [4.77, 4.8], "mean_tensile_surface_stress_averaged_over_directions_N_per_m": 1.7, "outer_atoms_move_out_from_slab_middle_A": [{"Ga": 0.0}, {"V": -0.07}], "moment_within_spheres_of_topmost_atoms_μB": [{"V": 1.69}, {"V": 2.18}], "their_moment_within_spheres_in_the_crystal_μB": [{"V": 1.75}, {"V": 1.75}]}, "structure": {"cell": {"a": 2.726, "c": 3.866}, "sites": [["V", "1a", 0, 0, 0], ["Ga", "1d", 0.5, 0.5, 0.5]], "relaxed_in": "r²SCAN", "starting_structure": "a calculated one from the Alexandria database", "slab": {"atoms": 12, "thickness_A": 11.6, "surface_cell": {"a": 3.85, "b": 3.85, "gamma": 90.0}}}, "ground_state": {"method": "r²SCAN", "program": "dft", "energy_above_hull_meV_per_atom": 0, "magnetic_order": "antiferromagnetic"}, "notes_on_the_results": {"notes": ["The remaining notes are on the crystal's structure and ground state.", "Learned potentials relaxed some other structures of this formula and put them higher, and DFT didn't calculate them, so one may still be lower."]}, "run_times": {"this_property": ["The learned potential PET-OMat, first guess at the structure, which DFT may not use (4 atoms): 8 s on 4 vCPUs (Intel Xeon).", "The learned potential PET-OMat, screening and relaxations of candidate slabs, 3 runs (at most 96 atoms): from 22 s (1 face) to 1.9 min (12 faces) on 16 vCPUs, summing to 2.7 min.", "r²SCAN relaxation in a fixed cell, 4 runs (spin-polarised, cell with vacuum): from 10 s (12 atoms, 100 k-points, 4 steps) to 29 s (32 atoms, 35 k-points, 5 steps) on 16 vCPUs (AMD EPYC), summing to 86 s.", "r²SCAN single point, 5 runs (spin-polarised): from 16 s (12 atoms, 225 k-points, cell with vacuum) to 41 s (8 atoms, 1,680 k-points) on 16 vCPUs, summing to 2.5 min.", "r²SCAN single point, 3 runs (4 atoms, spin-polarised): from 27 s (3,456 k-points) to 53 s (3,600 k-points) on 4 vCPUs (Intel Xeon), summing to 2.1 min.", "Together these used 1.9 vCPU-hours.", "These runs were for 4 cuts of its faces together."]}}